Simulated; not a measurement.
{"formula": "K6AlBi3", "space_group": "P2_1/m", "property": "electric field gradients and quadrupole couplings", "method": {"name": "r²SCAN+rVV10", "program": "dft", "known_error": "In our tests on 74 crystals, 83 quadrupole couplings of various elements lay typically 10% from the measured ones, and within 25% four times in five, though small ones can be far off."}, "notes": ["The gradients are for atoms at rest. Vzz is the tensor's principal value of largest size. A coupling is the size of eQVzz/h, for the isotope's tabulated quadrupole moment Q (Stone, IAEA, INDC(NDS)-0833, 2021, and for Bi arXiv:2503.19488). A site's number counts its element's sites in the structure's order. The gradients are calculated with harder PAW data than usual, which can change the gradients at elements other than Bi by about a tenth.", "Spin–orbit coupling is left out, which can move the gradients at and beside Bi. In our tests it moved some heavy elements' by next to nothing, and Bi's in Bi₂Se₃ by over half.", "The remaining notes are on the crystal's structure and ground state.", "The ground state's two gaps alone don't show whether spin–orbit coupling has inverted the bands.", "Without spin–orbit coupling, the gap in r²SCAN+rVV10 of a compound of Pb, Bi or Po can be far wider than the real one, as it is in PbTe and Bi₂Te₃.", "With spin–orbit coupling a gap in r²SCAN+rVV10 is usually too narrow, unless the bands are inverted, so it needn't be nearer the real one than the gap without."], "caution": "Some of these results are doubtful; see the notes after them.", "structure": {"cell": {"a": 10.482, "b": 6.059, "c": 12.157, "beta": 100.6}, "sites": [["K", "2e", 0.0411, 0.25, 0.0789], ["K", "2e", 0.0538, 0.25, 0.4538], ["K", "2e", 0.3661, 0.25, 0.9806], ["K", "2e", 0.3784, 0.25, 0.3268], ["K", "2e", 0.4106, 0.25, 0.6323], ["K", "2e", 0.7468, 0.25, 0.2146], ["Al", "2e", 0.821, 0.25, 0.7194], ["Bi", "2e", 0.0788, 0.25, 0.776], ["Bi", "2e", 0.6682, 0.25, 0.8791], ["Bi", "2e", 0.7106, 0.25, 0.5026]], "relaxed_in": "r²SCAN+rVV10", "starting_structure": "a guess, made by putting other elements into another crystal's structure, and relaxing or resizing it with learned potentials"}, "values": {"sites": {"K1": {"Vzz_1e21_V_per_m2": 1.1, "asymmetry": 0.68, "isotope": "39K", "quadrupole_coupling_size_MHz": 1.6, "highest_NQR_line_MHz": 0.859}, "K2": {"Vzz_1e21_V_per_m2": -0.7, "asymmetry": 0.51, "isotope": "39K", "quadrupole_coupling_size_MHz": 1.02, "highest_NQR_line_MHz": 0.533}, "K3": {"Vzz_1e21_V_per_m2": 0.55, "asymmetry": 0.35, "isotope": "39K", "quadrupole_coupling_size_MHz": 0.803, "highest_NQR_line_MHz": 0.41}, "K4": {"Vzz_1e21_V_per_m2": 1.66, "asymmetry": 0.68, "isotope": "39K", "quadrupole_coupling_size_MHz": 2.42, "highest_NQR_line_MHz": 1.3}, "K5": {"Vzz_1e21_V_per_m2": -0.82, "asymmetry": 0.05, "isotope": "39K", "quadrupole_coupling_size_MHz": 1.19, "highest_NQR_line_MHz": 0.596}, "K6": {"Vzz_1e21_V_per_m2": 1.84, "asymmetry": 0.21, "isotope": "39K", "quadrupole_coupling_size_MHz": 2.68, "highest_NQR_line_MHz": 1.35}, "Al": {"Vzz_1e21_V_per_m2": 4.03, "asymmetry": 0.22, "isotope": "27Al", "quadrupole_coupling_size_MHz": 14.3, "highest_NQR_line_MHz": 4.25}, "Bi1": {"Vzz_1e21_V_per_m2": -32.1, "asymmetry": 0.66, "Vzz_axis": "along c", "isotope": "209Bi", "quadrupole_coupling_size_MHz": 327, "highest_NQR_line_MHz": 52.6}, "Bi2": {"Vzz_1e21_V_per_m2": 24.4, "asymmetry": 0.85, "Vzz_axis": "towards a neighbouring Al", "isotope": "209Bi", "quadrupole_coupling_size_MHz": 249, "highest_NQR_line_MHz": 39.0}, "Bi3": {"Vzz_1e21_V_per_m2": -35.9, "asymmetry": 0.76, "Vzz_axis": "at 87° to its shortest bond (to Al)", "isotope": "209Bi", "quadrupole_coupling_size_MHz": 366, "highest_NQR_line_MHz": 58.1}}}, "ground_state": {"method": "r²SCAN+rVV10", "program": "dft", "energy_above_hull_meV_per_atom": 0, "magnetic_order": "none"}, "notes_on_the_results": {"notes": ["By Löwdin's projections, Bi1's p orbital along the axis of Vzz holds 1.64 electrons, and the two across it 1.38 each on average; Bi2's p orbital along the axis of Vzz holds 1.27 electrons, and the two across it 1.57 each on average; Bi3's p orbital along the axis of Vzz holds 1.66 electrons, and the two across it 1.40 each on average. These counts move charge from anions to cations, so they compare only between sites with like neighbours, and to about 0.03 electron. In our tests such counts followed large changes of a gradient, but not always those of about 10%.", "Where the asymmetry is near 1, Vzz's sign and axis say little."]}, "run_times": {"this_property": ["r²SCAN+rVV10 single point with electric field gradients (20 atoms, 54 k-points, 800 eV cutoff): 65 s on 16 vCPUs (Intel Xeon).", "r²SCAN+rVV10 single point (20 atoms, 54 k-points): 19 s on 16 vCPUs (Intel Xeon).", "Together these used 22 vCPU-minutes."]}}